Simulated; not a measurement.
{"formula": "PaPt5", "space_group": "F-43m", "property": "Raman spectrum", "method": {"name": "harmonic modes at Γ, from force constants by perturbation theory in r²SCAN", "program": "The DFT code, with our own scripts for the modes and their symmetries", "known_error": "In our tests on 8 metals, half of 23 measured Raman lines were met within 2.1%, but three were 13 to 15% off."}, "notes": ["The lines' areas aren't calculated.", "The k-points can move a metal's low modes far: in our tests a denser mesh raised one by half in one metal, and made a large imaginary one real in another.", "The vibrations are calculated without spin–orbit coupling, which can shift them with such heavy atoms.", "The remaining notes are on the crystal's structure and ground state.", "Few compounds of Pa have been made, so a missing competing phase is likelier than usual.", "DFT can miss strong correlation in the 5f bands of protactinium, so the real states at the Fermi level may be quite different."], "caution": "Some of these results are doubtful; see the notes after them.", "values": {"lines_allowed_by_symmetry": 5, "strongest_line_cm-1": null, "strongest_line_percent_of_area": null, "strongest_line_efficiency_1e-9_per_cm_per_sr": null, "total_efficiency_1e-9_per_cm_per_sr": null, "lines": [{"frequency_cm-1": 62, "symmetry": "T2", "kinetic_energy_and_motion": "Pt 90%"}, {"frequency_cm-1": 92, "symmetry": "T2", "kinetic_energy_and_motion": "Pa 71%, Pt 29%"}, {"frequency_cm-1": 146, "symmetry": "E", "kinetic_energy_and_motion": "Pt 100%"}, {"frequency_cm-1": 199, "symmetry": "T2", "kinetic_energy_and_motion": "Pt 100%"}, {"frequency_cm-1": 273, "symmetry": "A1", "kinetic_energy_and_motion": "Pt 100%"}], "optical_modes_by_where_symmetry_allows_them": {"Raman": "A1 + E", "Raman and infrared": "3T2", "neither Raman nor infrared": "T1"}}, "structure": {"cell": {"a": 7.469}, "sites": [["Pa", "4a", 0, 0, 0], ["Pt", "4c", 0.25, 0.25, 0.25], ["Pt", "16e", 0.6245, 0.6245, 0.6245]], "relaxed_in": "r²SCAN", "starting_structure": "a calculated one from the Materials Project"}, "ground_state": {"method": "r²SCAN", "program": "dft", "energy_above_hull_meV_per_atom": 0, "magnetic_order": "none"}, "notes_on_the_results": {"notes": ["In r²SCAN the crystal has no gap, so any laser would be in resonance.", "A separate calculation of its harmonic spectrum, by frozen waves, found no imaginary mode at its own wavevectors."]}, "run_times": {"this_property": ["r²SCAN DFPT Γ-point phonons with their ground state (6 atoms, 1,024 k-points): 6.6 min on 16 vCPUs (Intel Xeon)."]}}